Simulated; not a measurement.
{"formula": "Ca2Fe7O11", "space_group": "C2/m", "property": "surface energy and band edges", "of": {"face": "(0 0 1)", "termination": "half a plane of O, with Fe at 0.75 Å and O at 1.16 Å beneath it as cut"}, "method": {"name": "r²SCAN on a slab, with HSE06 for the band edges that are marked so", "program": "dft", "known_error": "Magnets with a gap are untested, and on ten faces of other crystals ionisation energies were on average 0.8 eV too low in r²SCAN and 0.4 eV off in HSE06, and up to 1.7 and 1.1 too low."}, "notes": ["The slab was started in the crystal's magnetic order, and no other was tried at the face.", "The moments are sizes, for each element's outermost atoms, however deep those lie. Each is within a sphere whose radius is about 0.4 of its atom's shortest bond, so a change in that bond at the face changes the value by that alone.", "The cut leaves half of one plane on each side, and a face that ends in a whole plane can have very different values.", "The cut breaks 33.3 Fe–O (2.10 to 2.31 Å) bonds per nm², for the two new faces together.", "The slab's atoms weren't shaken in DFT, so any distortion that orders the orbitals at the face may have been missed. In our tests with a U on six faces whose ions have a choice of orbitals, shaking lowered two surface energies, by 12 and 23%.", "The slab is bare and stoichiometric. A learned potential (PET-OMat) chose its cut and starting positions, from which r²SCAN relaxed it, with its middle held. A reconstruction may have been missed.", "The remaining notes are on the crystal's structure and ground state.", "r²SCAN can choose the wrong magnetic order, or give one to a crystal that really has none.", "r²SCAN puts the magnetic metals Cr, Fe and Co too low in energy beside many of their compounds, so this crystal's energy above the hull may be too high."], "caution": "Some of these results are doubtful; see the notes after them.", "values": {"surface_energy_J_per_m2": 1.41, "ionisation_energy_eV": 4.55, "electron_affinity_eV": 4.24, "ionisation_energy_hse06_eV": 4.6, "electron_affinity_hse06_eV": 3.54, "gap_at_face_eV": 0.31, "tensile_surface_stress_averaged_over_directions_N_per_m": 1.0, "outer_atoms_move_out_from_slab_middle_A": {"O": -0.24}, "moment_within_spheres_of_topmost_atoms_μB": {"Fe": 3.42}, "their_moment_within_spheres_in_the_crystal_μB": {"Fe": 3.52}}, "structure": {"cell": {"a": 9.741, "b": 3.08, "c": 14.153, "beta": 99.66}, "sites": [["Ca", "4i", 0.4305, 0, 0.7769], ["Fe", "2a", 0, 0, 0], ["Fe", "4i", 0.1215, 0, 0.4461], ["Fe", "4i", 0.283, 0, 0.0999], ["Fe", "4i", 0.3512, 0, 0.3544], ["O", "2d", 0, 0.5, 0.5], ["O", "4i", 0.0101, 0, 0.6699], ["O", "4i", 0.0689, 0, 0.88], ["O", "4i", 0.2453, 0, 0.5828], ["O", "4i", 0.2483, 0, 0.2276], ["O", "4i", 0.3462, 0, 0.9532]], "relaxed_in": "r²SCAN", "starting_structure": "a calculated one from the Materials Project", "slab": {"atoms": 80, "thickness_A": 27.9, "surface_cell": {"a": 5.11, "b": 6.16, "gamma": 107.5}}}, "ground_state": {"method": "r²SCAN", "program": "dft", "energy_above_hull_meV_per_atom": 30, "magnetic_order": "antiferromagnetic"}, "notes_on_the_results": {"notes": ["In r²SCAN+U (U = 2.5 eV on Fe) the crystal has a gap of 0.42 eV. Here it's relaxed and cut without the U, which our slabs keep only for closed shells, or for magnets with a clear gap. The slab's d or f electrons may still have settled in other orbitals than the crystal's, which isn't checked directly.", "Another cut of this face gives 1.4 J/m², as the mean of its two sides.", "Another cut of this face gives 1.27 J/m², as the mean of its two sides.", "The remaining notes are on the crystal's structure and ground state.", "In its magnetic order, a distortion shifts atoms by up to 0.02 Å, which is averaged out in the structure that is given.", "Without a U, the gap in r²SCAN of a compound with moments on an open d shell can be several times too narrow."]}, "run_times": {"this_property": ["The learned potential PET-OMat, first guess at the structure, which DFT may not use (40 atoms): 13 s on 4 vCPUs (AMD EPYC).", "The learned potential PET-OMat, screening and relaxations of candidate slabs, 6 runs: from 11 s (at most 96 atoms) to 12 min (at most 200 atoms, 12 faces) on 16 vCPUs (AMD EPYC), summing to 22 min.", "r²SCAN single point, 28 runs (spin-polarised): from 24 s (40 atoms, 12 k-points, cell with vacuum) to 23 min (120 atoms, 44 k-points, cell with vacuum) on 16 vCPUs (AMD EPYC), summing to 2.2 h.", "r²SCAN single point, 5 runs (24 k-points, spin-polarised, cell with vacuum): from 11 min (160 atoms) to 32 min (240 atoms) on 32 vCPUs, summing to 1.8 h.", "r²SCAN relaxation in a fixed cell, 13 runs (spin-polarised, cell with vacuum): from 63 s (40 atoms, 20 k-points, 6 steps) to 32 min (160 atoms, 6 k-points, 16 steps) on 16 vCPUs (AMD EPYC), summing to 1.9 h.", "r²SCAN relaxation in a fixed cell, 4 runs (spin-polarised, cell with vacuum): from 14 min (160 atoms, 12 k-points, 7 steps) to 46 min (240 atoms, 12 k-points, 10 steps) on 32 vCPUs, summing to 1.8 h.", "r²SCAN single point with band energies (240 atoms, 24 k-points, bands at 14 k-points, spin-polarised, cell with vacuum): 32 min on 32 vCPUs (AMD EPYC).", "r²SCAN single point with band energies, 7 runs (spin-polarised): from 17 s (40 atoms, 50 k-points, bands at 1 k-point) to 21 min (120 atoms, 44 k-points, bands at 22 k-points, cell with vacuum) on 16 vCPUs (AMD EPYC), summing to 50 min.", "HSE06 single point with band energies (40 atoms, 24 k-points, bands at 4 k-points, spin-polarised): 80 s on 32 vCPUs (AMD EPYC).", "HSE06 single point, 5 runs (spin-polarised, cell with vacuum): from 3.4 min (40 atoms, 12 k-points) to 27 min (80 atoms, 8 k-points) on 16 vCPUs (AMD EPYC), summing to 71 min.", "Together these used 235 vCPU-hours.", "These runs were for 7 cuts of its faces together."]}}